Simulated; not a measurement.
{"formula": "Sc2Rh5CuSi2", "space_group": "P4/mbm", "property": "relaxed structure and formation energy", "method": {"name": "r²SCAN", "program": "dft", "known_error": "On alloys and other crystals with few anions or none in our tests, it missed measured formation enthalpies by 0.05 eV per atom and volumes by 1.5% on average. Its competing phases and elements may have used any of our builds. Put on one zero, their energies agreed within 0.13 meV per atom in nine of ten, but about one magnetic run in fifty ended in another state."}, "notes": ["A learned potential took the relaxation's first steps, and DFT finished it. No distortion of lower symmetry was looked for, except any that an order of spins or orbitals brings, so the crystal may be unstable against one.", "The hull is built from a list of measured and predicted phases of these elements, in the same method. Most of those were relaxed by a learned potential and then loosely by DFT, which in a few left the potential's cell as it was.", "In our tests the cohesive energies of 22 transition metals missed by 0.4 eV per atom on average, and a compound carries its elements' errors in proportion.", "The states at the Fermi level are averaged over about 0.1 eV.", "A label such as Rh1 counts that element's sites, in the structure's order.", "The formation energy is relative to hcp Sc (ferromagnetic in r²SCAN, unlike the real metal; the moments lower that metal by about 40 meV per Sc atom), fcc Rh, fcc Cu and diamond Si.", "Our list of phases has no other structure of this formula, so none was compared."], "structure": {"cell": {"a": 9.386, "c": 3.339}, "sites": [["Sc", "4g", 0.1714, 0.6714, 0], ["Rh", "2c", 0, 0.5, 0.5], ["Rh", "8j", 0.0693, 0.2056, 0.5], ["Cu", "2a", 0, 0, 0], ["Si", "4g", 0.3705, 0.8705, 0]], "relaxed_in": "r²SCAN", "before_relaxation": {"source": "a calculated one from the Alexandria database", "space_group": "P4/mbm", "cell": {"a": 9.477, "c": 3.368}, "sites": [["Sc", "4g", 0.1715, 0.6715, 0], ["Rh", "2c", 0, 0.5, 0.5], ["Rh", "8j", 0.0689, 0.2057, 0.5], ["Cu", "2a", 0, 0, 0], ["Si", "4g", 0.3703, 0.8703, 0]]}}, "values": {"formation_energy_eV_per_atom": -0.887, "energy_above_hull_meV_per_atom": 48, "cohesive_energy_eV_per_atom": 5.74, "band_gap_eV": 0.0, "states_at_fermi_level_per_eV_per_atom": 0.36, "unenhanced_sommerfeld_coefficient_mJ_per_K2_per_mol_of_atoms": 0.85, "density_g_per_cm3": 8.18, "volume_Å3_per_atom": 14.71, "magnetic_order": "none", "dimensions_of_bonding": 3, "is_polar": false, "nearest_neighbours_Å": {"Rh–Si": 2.35, "Rh–Cu": 2.63, "Sc–Si": 2.64}, "neighbours": {"Sc": "3 Si (1 at 2.64 and 2 at 2.85 Å), 10 Rh (2 at 2.82, 4 at 2.97 and 4 at 3.04 Å) and 2 Sc at 3.34 Å", "Rh1": "4 Si at 2.40 Å, 4 Sc at 2.82 Å and 4 Rh at 2.84 Å", "Rh2": "2 Si at 2.35 Å (91° apart), 2 Cu at 2.63 Å, 4 Rh (1 at 2.84, 2 at 2.88 and 1 at 2.99 Å) and 4 Sc (2 at 2.97 and 2 at 3.04 Å)", "Cu": "8 Rh at 2.63 Å [cube]", "Si": "6 Rh (4 at 2.35 and 2 at 2.40 Å) and 3 Sc (1 at 2.64 and 2 at 2.85 Å)"}, "shortest_distances_of_other_pairs_Å": {"Cu–Cu": 3.34, "Si–Si": 3.34, "Sc–Cu": 3.48, "Cu–Si": 3.68}, "lowest_mixture_of_other_formulas": [{"formula": "ScRh4Si2", "space_group": "Pnma", "share_of_atoms": 0.7, "formation_energy_eV_per_atom": -1.029, "structure_is_from": "OQMD"}, {"formula": "ScRh", "space_group": "Pm-3m", "share_of_atoms": 0.2, "formation_energy_eV_per_atom": -1.075, "structure_is_from": "the Materials Project"}, {"formula": "Cu", "share_of_atoms": 0.1}], "energy_above_that_mixture_meV_per_atom": 48}, "notes_on_the_results": {"notes": ["No lower state came from starting with parallel spins."]}, "run_times": {"relaxation_and_ground_state": ["The learned potential PET-MAD, first guess at the structure, which DFT may not use (20 atoms): 14 s on 4 vCPUs (AMD EPYC).", "r²SCAN single point, 4 runs (20 atoms): from 19 s (108 k-points, light settings) to 47 s (108 k-points, spin-polarised, light settings) on 4 vCPUs (Intel Xeon), summing to 2.4 min.", "r²SCAN single point (20 atoms, 288 k-points): 11 s on 16 vCPUs (Intel Xeon).", "r²SCAN relaxation (20 atoms, 126 k-points, 5 steps): 11 s on 16 vCPUs (Intel Xeon).", "r²SCAN single point with band energies (20 atoms, 144 k-points, bands at 108 k-points): 12 s on 16 vCPUs (AMD EPYC).", "Together these used 20 vCPU-minutes."]}}